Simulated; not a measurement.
{"film": "amorphous In–Ga–Zn oxide (In:Ga:Zn = 2:2:1)", "defect": "one added H", "method": "Plane-wave PAW DFT in VASP 6.6.1, with the potentials In_d, Ga_d_GW, Zn, O and H, at 450 eV, in a periodic amorphous cell of about 72 metal atoms, made self-consistent at the one k-point (¼, ¼, ¼). Each run begins with a rough one in PBEsol, which in a charged cell gives a BRMIX warning, as it starts from neutral atoms. Every run is a single point at a structure that r²SCAN relaxed in our DFT code, in a cell that a learned potential had quenched. A defect's structure is a minimum from a search about one site. It needn't be the lowest there, nor its charge the stable one. The cell has one defect for about 100 O, and a uniform background cancels any charge. Its O are matched to the perfect film's by the least movement, which also names any vacant site, and a distance from the defect is from the nearest of that site and its H. r²SCAN and LAK are meta-GGAs, and HSE06 is a screened hybrid. A quadrupole coupling, as NMR sees it, is C_Q = eQV_zz/h, where V_zz is the largest principal value in size of the electric field gradient at the nucleus, with the atoms at rest and no spin. η is that tensor's asymmetry, from 0 to 1, and near 1 the sign of C_Q means little. Q is 2.85783 for ²H, −25.58 for ¹⁷O, 772 for ¹¹⁵In, 107 for ⁷¹Ga and 122 for ⁶⁷Zn, in mb (Pyykkö, Mol. Phys. 116, 1328, 2018), the last good to 8%. The cores are frozen, so their polarisation is left out. The atoms described are any H, any hydroxyl's O, the nearest metal to any H on metal and, where electrons are trapped, the nearby metal or pair of metals whose spheres gain most s electrons in r²SCAN. Beside an H, those must also match the metals that hold the electrons in our DFT code. If that leaves no O or no metal, the most changed one is added, which is that within 4 Å whose 1s level the defect moves most, up or down. In, Ga and Zn count as bonded to O within 2.65, 2.35 and 2.5 Å, and to H within 2.45, 2.2 and 2.25, and H to O within 1.3.", "film's_making": "The film is modelled by 8 cubic, periodic and stoichiometric cells of 168 atoms, with no surface and no hydrogen of their own. A learned potential cooled each from a melt, at 10 K/ps from 1,900 to 700 K, at no pressure. r²SCAN relaxed the cells to zero pressure, though a cube keeps a shear stress of about 1 GPa, and aged them: it put a vacancy (neutral, and +2) or a proton at each O, or a hydride beside each metal atom, relaxed, undid that and relaxed again, and kept any form that was over 0.04 eV lower with no O–O or metal–metal bond. A wider search can still find lower ones. A sputtered or ALD film isn't made so, and its structure may differ.", "known_errors": "Against PySCF's r²SCAN with all electrons in 11 small molecules, the gradients at In, Ga and Zn were on average 10 to 12% too small with the usual potentials, and 2 to 4% with semicore ones, which free the next s and p shells. With either they were about 4% too small at O, and 3% too large at H. In four cells of amorphous InGaZnO₄, semicore potentials raised In's by 10%, Ga's by 9% and Zn's by 4%. No value here is corrected for that. In five defects' cells with the usual potentials, a cutoff of 600 eV or four k-points moved an element's in r²SCAN by under 1% on average. No larger cell was tried, and no second code has repeated a film.", "lab_check": "Against seven measured couplings of Zn, Ga and O in crystalline oxides and hydroxides, r²SCAN's median miss was 20%, which misses our bar of 15%, LAK's 20% and HSE06's 18%. r²SCAN's were 20 to 26% too small at three Ga, 43% at the one Zn, and up to 17% too large at three O. With semicore potentials, which we tried afterwards, its median miss was 18%. We found none at In or H, or in a film.", "series": "Quadrupole couplings: added H atoms in amorphous In–Ga–Zn oxide (In:Ga:Zn = 2:2:1)", "cell": {"name": "cell 8, site 164", "atoms_with_no_defect": "In28 Ga28 Zn14 O98", "side_Å": 12.98, "film's_density_g/cm³": 5.88}, "charge": "−1", "hydrogen_is": "H on metal", "atoms_within_4_Å_of_the_defect_or_described_below,_by_their_numbers_in_this_cell,_xyz_in_Å": "H 168: 0.00 0.00 0.00; In 1: -0.77 1.28 -0.91; O 77: 0.43 -0.08 2.41; Ga 53: 1.46 -1.34 1.50; Ga 55: -1.31 0.51 2.19; O 136: -1.98 1.62 0.88; O 148: 1.11 -2.53 0.10; O 92: -1.13 -0.03 -2.58; O 139: -2.06 -2.00 0.23; O 146: 0.94 2.60 -0.89; O 164: 1.90 -0.57 -2.33; O 108: 2.96 -0.59 0.76; Zn 62: -0.60 -3.03 0.90; Ga 33: 0.34 -1.01 -3.17; Zn 69: 2.12 2.82 0.70; In 19: 3.20 -1.68 -1.00; O 107: -2.70 -0.65 2.65; O 97: -1.93 2.67 -2.00; O 88: -0.26 -2.76 -2.83", "about_this_form": ["This form came from a search for H on metal, which usually isn't the lowest at this charge: in r²SCAN a hydroxyl beside a metal–metal bond is often lower.", "The film doesn't go back once this defect is undone, so its changes include a lasting rearrangement."], "nuclei": [{"nucleus": "²H of atom 168", "is": "an H on metal", "neighbours_(and_how_many_O_each_metal_has)": "In at 1.75 Å (4 O); nearest O at 2.45 and 2.70 Å", "C_Q_MHz": {"r²SCAN": 0.061, "LAK": 0.064, "HSE06": 0.061}, "η": {"r²SCAN": 0.1, "LAK": 0.1, "HSE06": 0.1}}, {"nucleus": "¹⁷O of atom 92", "is": "the most changed O within 4 Å", "neighbours_(and_how_many_O_each_metal_has)": "Ga at 1.82 Å (4 O), Ga at 1.86 Å (4 O), In at 2.16 Å (4 O)", "from_the_defect_Å": 2.82, "in_the_perfect_film": "Ga at 1.85 Å (4 O), Ga at 1.89 Å (4 O), In at 2.12 Å (5 O)", "moved_from_there_Å": 0.23, "in_the_perfect_film_in_r²SCAN": {"C_Q_MHz": 6.32, "η": 0.17}, "C_Q_MHz": {"r²SCAN": 5.68, "LAK": 5.28, "HSE06": 5.91}, "η": {"r²SCAN": 0.44, "LAK": 0.47, "HSE06": 0.41}}, {"nucleus": "¹¹⁵In of atom 1", "is": "the nearest metal to an H on metal", "neighbours": "O at 2.12, 2.16, 2.16 and 2.18 Å; H at 1.75 Å; nearest metal Ga at 3.24 Å", "from_the_defect_Å": 1.75, "in_the_perfect_film": "O at 2.11, 2.12, 2.12, 2.16 and 2.18 Å; nearest metal Ga at 3.04 Å", "moved_from_there_Å": 0.13, "in_the_perfect_film_in_r²SCAN": {"C_Q_MHz": -108, "η": 0.74}, "C_Q_MHz": {"r²SCAN": -379, "LAK": -374, "HSE06": -398}, "η": {"r²SCAN": 0.38, "LAK": 0.37, "HSE06": 0.36}}], "other_atoms_within_4_Å": {"columns": "the atom (and its neighbours), its distance from the defect in Å, C_Q in MHz in the perfect film in r²SCAN, the same here in r²SCAN, LAK and HSE06, and η here in r²SCAN", "rows": ["O 77 (InGa2) 2.45 5.32 5.72 5.33 5.98 0.25", "Ga 53 (4 O) 2.49 -9.7 16.5 16.6 16.9 0.64", "Ga 55 (4 O) 2.60 11.6 17.3 17.4 17.7 0.65", "O 136 (InGa2) 2.70 5.38 5.73 5.25 5.99 0.46", "O 148 (In2GaZn) 2.77 5.83 6.28 5.89 6.53 0.61", "O 139 (InGaZn) 2.87 3.26 3.26 3.07 3.36 0.92", "O 146 (In2Zn2) 2.90 1.39 1.12 0.99 1.24 0.80", "O 164 (InGaZn) 3.06 -3.01 -3.31 -3.08 -3.49 0.95", "O 108 (InGaZn) 3.11 4.15 4.47 4.07 4.73 0.13", "Zn 62 (4 O) 3.21 24.7 25.9 26.2 26.3 0.09", "Ga 33 (4 O) 3.35 -14.6 -14.6 -14.5 -15.1 0.55", "Zn 69 (4 O) 3.60 -11.9 -14.2 -14.4 -14.9 0.66", "In 19 (6 O) 3.75 186 190 188 198 0.49", "O 107 (InGa2) 3.84 5.21 5.40 5.00 5.63 0.50", "O 97 (InGa2) 3.86 4.53 4.67 4.36 4.83 0.40", "O 88 (In2GaZn) 3.96 -2.76 -2.70 -2.59 -2.82 0.63"]}, "run_times": ["r²SCAN ground state, with core levels and field gradients, in VASP, 2 runs (168 to 169 atoms): 729 to 740 s each on 16 vCPUs (AMD EPYC).", "LAK ground state, with core levels and field gradients, in VASP (169 atoms): 1,023 s on 16 vCPUs (AMD EPYC).", "HSE06 ground state, with core levels and field gradients, in VASP (169 atoms): 2,623 s on 16 vCPUs (AMD EPYC)."]}